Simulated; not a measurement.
{"formula": "Mg5AgSn4", "space_group": "P4/mmm", "property": "Bader charges", "method": {"name": "r²SCAN, with Bader's analysis of the density", "program": "our DFT code", "known_error": "In our tests on over 100 crystals, our DFT code's and VASP's mean charges of an element differed by 0.01 e in the median, and by about 0.3 e at most, in perchlorates, where our DFT code's match a calculation with all the electrons."}, "notes": ["Sites are numbered by element in the order of the structure's list, and are given only where an element's atoms differ by 0.05 e or more.", "A Bader charge is not an oxidation state: in a salt it's usually smaller, and in an alloy it also counts how the atoms share the space.", "Our own script averages the atoms' charges, and gives any maximum of the density on a bond between two like atoms of a non-metal or metalloid to those atoms.", "Electrons between the atoms, as in an electride, count as an atom's unless the density has a maximum there.", "The values leave out spin–orbit coupling.", "The remaining notes are on the crystal's structure and ground state.", "r²SCAN puts grey tin, the reference for Sn, about 0.1 eV per atom too far below white tin, the metal (against the real difference in Mehl et al., arXiv:2010.07168). So a metal's formation energy can be about 0.1 eV too high for each Sn atom, as our fit to measured intermetallics also finds, with a wide scatter. That changes its energy above the hull only where elemental Sn is a competing phase."], "structure": {"cell": {"a": 3.288, "c": 20.747}, "sites": [["Mg", "1a", 0, 0, 0], ["Mg", "2g", 0, 0, 0.208], ["Mg", "2g", 0, 0, 0.419], ["Ag", "1d", 0.5, 0.5, 0.5], ["Sn", "2h", 0.5, 0.5, 0.1039], ["Sn", "2h", 0.5, 0.5, 0.3124]], "relaxed_in": "r²SCAN", "starting_structure": "a calculated one from the Alexandria database"}, "values": {"mean_charges_e": {"Mg": 1.48, "Ag": -1.81, "Sn": -1.4}, "charges_of_unlike_sites_e": {"Mg1": 1.46, "Mg2": 1.46, "Mg3": 1.52, "Sn1": -1.47, "Sn2": -1.33}, "mean_basin_volumes_Å3": {"Mg": 7.6, "Ag": 32.9, "Sn": 38.3}}, "ground_state": {"method": "r²SCAN", "program": "our DFT code", "energy_above_hull_meV_per_atom": 112, "magnetic_order": "none"}, "run_times": {"this_property": ["Our DFT code, r²SCAN single point with Bader charges (10 atoms, 484 k-points): 27 s on 4 vCPUs (AMD EPYC)."]}}